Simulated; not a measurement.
{"formula": "PtTe", "space_group": "R-3m", "property": "sound speeds, the Debye temperature, and rough estimates of the thermal conductivity", "method": {"name": "Christoffel's equation for sound, starting from the crystal as relaxed in SCAN", "program": "VASP 6.6.1", "run_in": "SCAN", "by_quantity": ["Debye temperature, longitudinal speed of sound, transverse speed of sound: SCAN, from the elastic constants"], "in_general": "The elastic constants, from strained cells in the ground state's own method, give the speeds and the Debye temperature. Cahill's model gives the conductivity of a glass, and Slack's formula a rough one for the crystal, with no scattering calculated and the anharmonicity guessed from Poisson's ratio. In our test on 51 measured crystals, with r²SCAN's elastic constants, Slack's was typically off by a factor of 2.6, either way. The ground state's own program gives the stresses. Our own scripts fit the elastic constants to them, and apply the published formulas.", "caveats": ["SCAN has no long-range dispersion forces, so any speed that rests on contacts between neutral layers, chains or molecules is unsure."]}, "notes": ["SCAN has no long-range dispersion forces, so any speed that rests on contacts between neutral layers, chains or molecules is unsure."], "caution": "Some of these results are doubtful; see the notes after them.", "values": {"longitudinal_sound_speed_of_a_polycrystal_in_km/s": 2.85, "shear_sound_speed_of_a_polycrystal_in_km/s": 1.54, "Debye_mean_of_the_sound_speeds_in_km/s": 1.65, "highest_sound_speed_in_any_direction_in_km/s": 3.62, "lowest_sound_speed_in_any_direction_in_km/s": 1.21, "acoustic_impedance_of_a_polycrystal_in_MRayl": 33.3, "Debye_temperature_from_the_elastic_constants_in_K": 173, "least_lattice_thermal_conductivity_at_300_K_by_Cahill's_model_in_W/(m_K)": 0.4, "lattice_thermal_conductivity_at_300_K_by_Slack's_formula_in_W/(m_K)": null}, "structure": {"cell": {"a": 3.933, "c": 20.569}, "sites": [["Pt", "6c", 0, 0, 0.1304], ["Te", "6c", 0, 0, 0.4043]], "relaxed_in": "SCAN", "starting_structure": "a measured one from the Crystallography Open Database"}, "notes_on_the_results": {"notes": ["Sound, from the elastic constants by VASP's SCAN: in a polycrystal 2.85 km/s lengthwise and 1.54 in shear, from a bulk modulus of 57.8 GPa, a shear modulus of 27.8 GPa and a density of 11.67 g/cm³. Its acoustic impedance is 33.3 MRayl.", "The three waves' speeds in km/s are 3.57, 2.00 and 1.21 along a; 2.07, 1.41 and 1.41 along c. Over all directions they range from 1.21 to 3.62.", "Debye temperature: 173 K, from a mean speed of 1.65 km/s, which is over the single crystal's directions and weights the slowest waves most.", "Cahill's model gives 0.40 W/(m K) at 300 K for the conductivity that its lattice would have as a glass, which is roughly the least that it could have.", "In SCAN it is a metal, whose electrons carry and scatter heat, so Slack's estimate is left out.", "A strain moves atoms by up to 0.06 Å, so a constant may depend on the strain's size."]}, "run_times": {"this_calculation": ["The learned potential PET-OMat, finite-difference Hessian to precondition DFT's relaxation, 5 runs (4 atoms): 9 to 12 s each on 4 vCPUs (AMD EPYC), summing to 51 s.", "VASP, SCAN relaxation in a fixed cell for the elastic constants, 5 runs (4 atoms, 19×19×19 k-mesh): from 4.0 min (2 steps) to 28 min (3 steps) on 32 vCPUs (AMD EPYC), summing to 94 min.", "VASP, SCAN single point for the elastic constants (4 atoms, 19×19×19 k-mesh): 4.5 min on 16 vCPUs (AMD EPYC).", "Together these used 51 vCPU-hours."]}}